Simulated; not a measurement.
{"material": "Pnma Co₂Si(001) on P2₁/c As₂Se₃(010)", "family": "metals on semiconductors and insulators", "design": {"substrate": "As2Se3", "film": "Co2Si", "fit": 1}, "method": "One abrupt interface between two stoichiometric slabs in vacuum, at 0 K, with the film strained to the substrate. Indices are on the axes of each space group's standard setting. Each crystal was relaxed beforehand in r²SCAN+rVV10 in VASP. The learned potential PET-MAD ranked its faces and endings, and with D3 chose the arrangement, and but for magnetic metals and some other magnets set the film's thinning and inner displacements and each slab's far face, which DFT holds as they are. r²SCAN+rVV10 in our DFT code (PAW, 480 eV, dipole correction) relaxed up to 6 Å on each side of the interface, and the same atoms of each slab alone, for up to three pairs of endings. The values are those of the pair with the highest work of separation less the cost of its two cuts, which is the potential's less what the bare slabs gain in DFT. Band edges are those of the unstrained bulk crystals in HSE06, plus any spin–orbit shift from r²SCAN in VASP, lined up by the atoms' potentials in each slab's middle, and followed to the interface along any field there.", "check_against_measurements": {"summary": "The barriers were compared with published measurements on 249 pairs, whatever face was measured and with a pair's two barriers related by its measured gap, and were 0.45 eV off for electrons and 0.53 for holes (root mean square), with the largest misses on wide gaps. Their differences between two substrates under one metal beat predicting none, though for electrons only narrowly without the gaps of over 5 eV, but those between two metals on one substrate didn't: they were 0.44 eV off against 0.38, though 70% of those measured at 0.2 eV or more had the right sign. The works were compared with those of 62 pairs, mostly from liquid drops on ceramics or glass and then raised by 28% (the median by which the solid metals' calculated surface energies exceed their liquids' measured surface tensions), and were 0.76 J/m² too high on average, most of all on nitrides, SiC and diamond, and their differences were worse than predicting none (1.04 against 0.54 J/m²). The dipole is unchecked. Where two metals' barriers were calculated to differ by 0.65 eV or more, the measured difference was typically a third of that, so a ranking of metals is the calculation's, and may not hold in real contacts. The 25 electron barriers that were calculated at 0.6 eV or less, with 1.5 eV or more for holes, were 0.5 eV too low on average. About a fifth of the library was added after this comparison: most of its magnets, ordered alloys and semimetals, every crystal of over 24 atoms, and those with Pr, Nd or a noble gas. Eleven electron barriers with those metals, seven of them Cr's, were then 0.77 eV off, or 0.43 without Cr on BN, which was 2.2 eV too low. Three more were stopped unfinished.", "properties": {"electron barrier": {"bar": "missed, with an error in a change of substrate of 0.63 eV, against a bar of 0.40 and 1.31 for predicting no change", "least_change_taken_as_resolved": "0.65 eV"}, "hole barrier": {"bar": "missed, with an error in a change of substrate of 0.80 eV, against a bar of 0.40 and 1.71 for predicting no change", "least_change_taken_as_resolved": "0.8 eV"}}, "failed": {"a barrier's change between two metals on one substrate": "an error of 0.44 eV, against a bar of 0.40 and 0.38 for predicting no change", "work of separation": "an error in a change of 1.04 J/m², against a bar of 0.45 and 0.54 for predicting no change"}}, "known_limit": "Against measurements of liquid metals on crystals with a gap, this method's works of separation did worse than predicting no change. They are those of ideal, clean faces, and can be many times the measured ones, above all on diamond, SiC and nitrides.", "warnings": ["Co₂Si is taken to have no magnetic order, and so has no spin here, whether or not r²SCAN would give it a moment.", "Nothing tests how far the two crystals would react in time, or whether this interface could be grown. Other faces, endings or oxygen contents can give very different values."], "caution": "Some of these results are doubtful; see the notes after them.", "substrate": {"formula": "As2Se3", "space_group": "P2_1/c", "lattice_lengths_A": [4.306, 9.982, 12.828], "face": "(010)", "cells_in_the_ending": 1, "outer_planes_before_relaxing": "Se₂, As₂Se at 1.0 Å, As₂Se at 2.2 Å, Se₂ at 3.0 Å", "on_the_relaxed_bare_face": "each element's outermost atom lies at a depth of 0.0 Å for Se and 0.8 Å for As", "hse06_gap_eV": 1.96, "r2scan_rvv10_gap_without_spin_orbit_coupling_eV": 1.47, "spin_orbit_coupling_included": true, "bare_ionisation_energy_eV": 5.66, "bare_electron_affinity_eV": 3.69}, "film": {"formula": "Co2Si", "space_group": "Pnma", "lattice_lengths_A": [4.798, 3.659, 6.982], "face": "(001)", "cells_in_the_ending": 1, "outer_planes_before_relaxing": "CoSi, Co at 1.1 Å, Co at 1.5 Å, CoSi at 2.4 Å", "on_the_relaxed_bare_face": "each element's outermost atom lies at a depth of 0.0 Å for Co and 0.2 Å for Si", "note": "The lattice lengths are the unstrained crystal's, and the bare levels the strained film's.", "bare_work_function_eV": 4.68}, "fit": "6 cells of Co₂Si(001) on 2 of As₂Se₃(010), with [120] along [100], in 104.4 Å² and 244 atoms; the film is strained by +2.9% and −3.7% in the plane and +1.0% along its normal", "values": {"electron_barrier_eV": 1.17, "hole_barrier_eV": 0.8, "work_of_separation_J_per_m2": 1.97, "shortest_distance_across_A": 2.16, "interface_dipole_eV": -0.18}, "standard_errors": {}, "definitions": {"electron_barrier_eV": "The substrate's conduction edge less the Fermi level.", "hole_barrier_eV": "The Fermi level less the substrate's valence edge.", "work_of_separation_J_per_m2": "The energy to part the interface into two relaxed slabs, with the film still strained.", "shortest_distance_across_A": "The shortest distance between an atom of the substrate and one of the film.", "interface_dipole_eV": "How far joining raises the film's levels against the substrate's, from where a common vacuum level puts them."}, "search": ["the learned potential PET-MAD, with D3's dispersion, relaxed 32 placings, and has a work of separation of 2.16 J/m² for this one", "As₂Se₃ ends, before relaxing and in one cell of its face, in Se₂, As₂Se at 1.0 Å, As₂Se at 2.2 Å, Se₂ at 3.0 Å", "Co₂Si ends, before relaxing and in one cell of its face, in CoSi, Co at 1.1 Å, Co at 1.5 Å, CoSi at 2.4 Å"], "other_endings": [], "bonding": "shortest distance across 2.16 Å (Co–As, the film's atom first); contacts within 1.17 times their covalent radii and 0.7 Å of both atoms' shortest: Co–As 8.6 per nm² at 2.16–2.63 Å, Co–Se 11.5 per nm² at 2.16–2.40 Å, Si–Se 1.9 per nm² at 2.62 Å", "structure": {"cell_A": [[8.613, 0.0, 0.0], [-0.109, 12.122, 0.0], [0.0, 0.0, 51.2]], "symbols": "Se Se As As Se Se As As Se Se Se Se As As Se Se As As Se Se Se Se As As Se Se As As Se Se Se Se As As Se Se As As Se Se Se Se As As Se Se As As Se Se Se Se As As Se Se As As Se Se Se Se As As Se Se As As Se Se Se Se As As Se Se As As Se Se Se Se As As Se Se As As Se Se Se Se As As Se Se As As Se Se Co Si Co Co Si Co Co Si Co Co Si Co Co Si Co Co Si Co Co Si Co Co Si Co Co Si Co Co Si Co Co Si Co Co Si Co Co Si Co Co Si Co Co Si Co Co Si Co Co Si Co Co Si Co Co Si Co Co Si Co Co Si Co Co Si Co Co Si Co Co Si Co Co Si Co Co Si Co Co Si Co Co Si Co Co Si Co Co Si Co Co Si Co Co Si Co Co Si Co Co Si Co Co Si Co Co Si Co Co Si Co Co Si Co Co Si Co Co Si Co Co Si Co Co Si Co Co Si Co Co Si Co Co Si Co Co Si Co Co Si Co Co Si Co", "substrate_atoms": 100, "positions_from_the_learned_potential_A": [[2.31, 10.37, 6.72], [2.38, 4.96, 6.88], [3.85, 12.05, 7.57], [3.94, 3.3, 7.72], [0.33, 7.64, 7.77], [2.53, 1.57, 8.71], [1.75, 9.35, 8.81], [1.75, 6.02, 8.93], [0.17, 11.0, 9.63], [0.22, 4.33, 9.81], [4.12, 7.92, 11.71], [4.18, 1.18, 11.99], [2.62, 6.2, 12.56], [2.61, 2.86, 12.77], [1.81, 10.65, 12.82], [4.01, 4.59, 13.78], [0.4, 8.92, 13.83], [0.52, 0.13, 14.05], [1.97, 7.25, 14.61], [2.02, 1.86, 14.89], [2.17, 10.26, 16.7], [2.23, 4.88, 16.98], [3.68, 11.99, 17.55], [3.8, 3.2, 17.76], [0.18, 7.53, 17.81], [2.39, 1.47, 18.77], [1.59, 9.26, 18.82], [1.58, 5.93, 19.04], [0.02, 10.94, 19.6], [0.07, 4.2, 19.88], [4.12, 7.92, 21.69], [4.18, 1.18, 21.97], [2.62, 6.2, 22.54], [2.61, 2.86, 22.76], [1.81, 10.65, 22.8], [4.01, 4.59, 23.76], [0.4, 8.92, 23.81], [0.52, 0.13, 24.03], [1.97, 7.25, 24.59], [2.02, 1.86, 24.87], [1.51, 10.21, 26.7], [1.87, 4.13, 28.47], [3.43, 11.48, 26.84], [3.54, 2.49, 28.67], [0.23, 7.08, 27.57], [2.63, 0.51, 29.91], [1.75, 8.04, 29.23], [2.17, 5.79, 30.4], [0.15, 10.92, 28.69], [8.13, 2.13, 30.38], [6.62, 10.37, 6.72], [6.69, 4.96, 6.88], [8.16, 12.05, 7.57], [8.25, 3.3, 7.72], [4.64, 7.64, 7.77], [6.84, 1.57, 8.71], [6.05, 9.35, 8.81], [6.05, 6.02, 8.93], [4.48, 11.0, 9.63], [4.52, 4.33, 9.81], [8.43, 7.92, 11.71], [8.48, 1.18, 11.99], [6.92, 6.2, 12.56], [6.91, 2.86, 12.77], [6.11, 10.65, 12.82], [8.32, 4.59, 13.78], [4.71, 8.92, 13.83], [4.82, 0.13, 14.05], [6.28, 7.25, 14.61], [6.33, 1.86, 14.89], [6.48, 10.26, 16.7], [6.53, 4.88, 16.98], [7.99, 11.99, 17.55], [8.1, 3.2, 17.76], [4.49, 7.53, 17.81], [6.7, 1.47, 18.77], [5.9, 9.26, 18.82], [5.89, 5.93, 19.04], [4.33, 10.94, 19.6], [4.38, 4.2, 19.88], [8.43, 7.92, 21.69], [8.48, 1.18, 21.97], [6.92, 6.2, 22.54], [6.91, 2.86, 22.76], [6.11, 10.65, 22.8], [8.32, 4.59, 23.76], [4.71, 8.92, 23.81], [4.82, 0.13, 24.03], [6.28, 7.25, 24.59], [6.33, 1.86, 24.87], [4.85, 9.6, 27.34], [6.7, 4.09, 27.35], [6.84, 10.87, 26.97], [7.95, 2.11, 27.81], [5.74, 7.08, 29.28], [6.05, 0.65, 28.12], [7.46, 8.35, 30.85], [7.62, 5.6, 29.07], [5.41, 10.19, 30.77], [4.94, 3.8, 30.36], [3.45, 7.8, 44.48], [2.1, 5.87, 44.3], [5.63, 7.84, 43.52], [4.2, 5.8, 43.17], [3.43, 7.77, 42.27], [1.96, 5.68, 41.99], [5.29, 7.36, 41.13], [3.78, 5.2, 40.83], [3.01, 7.18, 40.03], [1.6, 5.16, 39.6], [5.18, 7.21, 38.84], [3.86, 5.32, 38.53], [3.38, 7.7, 37.62], [2.05, 5.81, 37.31], [5.64, 7.86, 36.55], [4.23, 5.85, 36.12], [3.44, 7.82, 35.32], [1.93, 5.69, 35.03], [5.25, 7.36, 34.13], [3.78, 5.23, 33.91], [2.99, 7.18, 32.96], [1.53, 5.16, 32.59], [5.09, 7.03, 31.81], [3.82, 5.2, 31.67], [0.56, 9.82, 44.48], [7.82, 7.89, 44.3], [2.74, 9.86, 43.52], [1.31, 7.82, 43.17], [0.54, 9.8, 42.27], [7.68, 7.7, 41.99], [2.4, 9.38, 41.13], [0.89, 7.22, 40.83], [0.12, 9.2, 40.03], [7.32, 7.18, 39.6], [2.29, 9.23, 38.84], [0.97, 7.34, 38.53], [0.49, 9.72, 37.62], [7.77, 7.83, 37.31], [2.75, 9.88, 36.55], [1.33, 7.86, 36.11], [0.56, 9.85, 35.32], [7.7, 7.71, 35.03], [2.37, 9.35, 34.15], [0.88, 7.22, 33.79], [0.09, 9.19, 32.99], [7.22, 7.19, 32.7], [2.26, 9.14, 31.9], [0.79, 7.28, 31.41], [6.34, 5.78, 44.48], [4.98, 3.85, 44.3], [8.52, 5.82, 43.52], [7.09, 3.78, 43.17], [6.32, 5.75, 42.27], [4.85, 3.65, 41.99], [8.18, 5.33, 41.13], [6.67, 3.18, 40.83], [5.9, 5.16, 40.03], [4.48, 3.14, 39.6], [8.07, 5.19, 38.84], [6.75, 3.3, 38.53], [6.27, 5.68, 37.62], [4.94, 3.79, 37.31], [8.53, 5.84, 36.56], [7.11, 3.82, 36.11], [6.36, 5.83, 35.33], [4.85, 3.63, 35.03], [8.18, 5.32, 34.18], [6.67, 3.17, 33.84], [5.9, 5.17, 33.07], [4.52, 3.08, 32.6], [7.99, 5.21, 31.91], [6.78, 3.38, 31.56], [3.51, 1.74, 44.48], [2.04, 11.93, 44.3], [5.69, 1.78, 43.52], [4.15, 11.86, 43.17], [3.49, 1.71, 42.27], [1.9, 11.74, 41.99], [5.34, 1.29, 41.13], [3.73, 11.26, 40.83], [3.07, 1.12, 40.03], [1.54, 11.22, 39.6], [5.24, 1.15, 38.84], [3.81, 11.38, 38.53], [3.43, 1.64, 37.62], [2.0, 11.87, 37.31], [5.7, 1.79, 36.56], [4.17, 11.89, 36.1], [3.54, 1.76, 35.34], [1.89, 11.71, 35.01], [5.37, 1.25, 34.16], [3.74, 11.24, 33.8], [3.08, 1.12, 33.11], [1.56, 11.21, 32.62], [5.17, 1.05, 31.96], [3.74, 11.47, 31.47], [0.62, 3.76, 44.48], [7.87, 1.83, 44.3], [2.8, 3.8, 43.52], [1.37, 1.76, 43.17], [0.6, 3.73, 42.27], [7.74, 1.63, 41.99], [2.46, 3.31, 41.13], [0.95, 1.16, 40.83], [0.18, 3.14, 40.03], [7.37, 1.12, 39.6], [2.35, 3.17, 38.84], [1.03, 1.28, 38.53], [0.54, 3.66, 37.62], [7.83, 1.77, 37.31], [2.81, 3.82, 36.57], [1.4, 1.79, 36.1], [0.63, 3.77, 35.34], [7.74, 1.61, 35.0], [2.46, 3.34, 34.19], [0.92, 1.13, 33.8], [0.19, 3.15, 33.06], [7.4, 1.11, 32.45], [2.32, 3.11, 32.01], [1.19, 1.29, 31.51], [6.29, 11.84, 44.48], [4.93, 9.91, 44.3], [8.47, 11.88, 43.52], [7.04, 9.84, 43.17], [6.27, 11.82, 42.27], [4.79, 9.72, 41.99], [8.12, 11.4, 41.13], [6.61, 9.24, 40.83], [5.85, 11.22, 40.03], [4.43, 9.2, 39.6], [8.02, 11.25, 38.84], [6.69, 9.36, 38.53], [6.21, 11.74, 37.62], [4.89, 9.85, 37.31], [8.48, 11.89, 36.54], [7.05, 9.88, 36.12], [6.31, 11.85, 35.35], [4.77, 9.71, 35.0], [8.07, 11.36, 34.11], [6.61, 9.26, 33.84], [5.89, 11.18, 32.83], [4.41, 9.16, 32.52], [8.06, 11.21, 31.84], [0.57, 9.69, 30.52]], "relaxed_positions_A": [[2.31, 10.37, 6.72], [2.38, 4.96, 6.88], [3.85, 12.05, 7.57], [3.94, 3.3, 7.72], [0.33, 7.64, 7.77], [2.53, 1.57, 8.71], [1.75, 9.35, 8.81], [1.75, 6.02, 8.93], [0.17, 11.0, 9.63], [0.22, 4.33, 9.81], [4.12, 7.92, 11.71], [4.18, 1.18, 11.99], [2.62, 6.2, 12.56], [2.61, 2.86, 12.77], [1.81, 10.65, 12.82], [4.01, 4.59, 13.78], [0.4, 8.92, 13.83], [0.52, 0.13, 14.05], [1.97, 7.25, 14.61], [2.02, 1.86, 14.89], [2.17, 10.26, 16.7], [2.23, 4.88, 16.98], [3.68, 11.99, 17.55], [3.8, 3.2, 17.76], [0.18, 7.53, 17.81], [2.39, 1.47, 18.77], [1.59, 9.26, 18.82], [1.58, 5.93, 19.04], [0.02, 10.94, 19.6], [0.07, 4.2, 19.88], [4.12, 7.92, 21.69], [4.18, 1.18, 21.97], [2.62, 6.2, 22.54], [2.61, 2.86, 22.76], [1.81, 10.65, 22.8], [4.01, 4.59, 23.76], [0.4, 8.92, 23.81], [0.52, 0.13, 24.03], [1.97, 7.25, 24.59], [2.02, 1.86, 24.87], [1.5, 10.14, 26.51], [1.86, 4.14, 28.49], [3.32, 11.39, 26.8], [3.55, 2.52, 28.7], [0.2, 7.13, 27.52], [2.63, 0.48, 29.93], [1.7, 8.15, 29.15], [2.22, 5.89, 30.41], [-0.27, 11.18, 29.19], [8.14, 2.16, 30.42], [6.62, 10.37, 6.72], [6.69, 4.96, 6.88], [8.16, 12.05, 7.57], [8.25, 3.3, 7.72], [4.64, 7.64, 7.77], [6.84, 1.57, 8.71], [6.05, 9.35, 8.81], [6.05, 6.02, 8.93], [4.48, 11.0, 9.63], [4.52, 4.33, 9.81], [8.43, 7.92, 11.71], [8.48, 1.18, 11.99], [6.92, 6.2, 12.56], [6.91, 2.86, 12.77], [6.11, 10.65, 12.82], [8.32, 4.59, 13.78], [4.71, 8.92, 13.83], [4.82, 0.13, 14.05], [6.28, 7.25, 14.61], [6.33, 1.86, 14.89], [6.48, 10.26, 16.7], [6.53, 4.88, 16.98], [7.99, 11.99, 17.55], [8.1, 3.2, 17.76], [4.49, 7.53, 17.81], [6.7, 1.47, 18.77], [5.9, 9.26, 18.82], [5.89, 5.93, 19.04], [4.33, 10.94, 19.6], [4.38, 4.2, 19.88], [8.43, 7.92, 21.69], [8.48, 1.18, 21.97], [6.92, 6.2, 22.54], [6.91, 2.86, 22.76], [6.11, 10.65, 22.8], [8.32, 4.59, 23.76], [4.71, 8.92, 23.81], [4.82, 0.13, 24.03], [6.28, 7.25, 24.59], [6.33, 1.86, 24.87], [4.83, 9.6, 27.32], [6.72, 4.11, 27.37], [6.92, 10.81, 27.16], [7.95, 2.11, 27.81], [5.78, 7.09, 29.3], [5.96, 0.74, 27.85], [7.47, 8.37, 30.88], [7.69, 5.62, 29.04], [5.38, 10.15, 30.76], [4.96, 3.83, 30.38], [3.44, 7.79, 44.54], [2.09, 5.86, 44.36], [5.62, 7.83, 43.58], [4.19, 5.79, 43.23], [3.42, 7.76, 42.33], [1.95, 5.66, 42.05], [5.28, 7.34, 41.19], [3.77, 5.19, 40.89], [3.0, 7.17, 40.09], [1.59, 5.15, 39.66], [5.17, 7.19, 38.9], [3.85, 5.31, 38.59], [3.37, 7.68, 37.68], [2.04, 5.8, 37.37], [5.63, 7.83, 36.6], [4.22, 5.82, 36.16], [3.42, 7.79, 35.37], [1.93, 5.68, 35.09], [5.24, 7.36, 34.17], [3.78, 5.21, 33.92], [3.0, 7.19, 32.99], [1.56, 5.17, 32.65], [5.11, 7.04, 31.84], [3.84, 5.22, 31.68], [0.55, 9.81, 44.54], [7.81, 7.88, 44.36], [2.74, 9.85, 43.58], [1.3, 7.81, 43.23], [0.53, 9.78, 42.33], [7.67, 7.68, 42.05], [2.39, 9.36, 41.19], [0.88, 7.21, 40.89], [0.11, 9.19, 40.09], [7.31, 7.17, 39.66], [2.29, 9.22, 38.9], [0.96, 7.33, 38.59], [0.48, 9.7, 37.68], [7.77, 7.82, 37.37], [2.73, 9.86, 36.61], [1.3, 7.84, 36.16], [0.55, 9.84, 35.36], [7.67, 7.71, 35.08], [2.38, 9.34, 34.19], [0.87, 7.21, 33.83], [0.09, 9.2, 33.04], [7.22, 7.21, 32.74], [2.28, 9.14, 31.96], [0.8, 7.25, 31.45], [6.33, 5.77, 44.54], [4.98, 3.84, 44.36], [8.51, 5.81, 43.58], [7.08, 3.77, 43.23], [6.31, 5.74, 42.33], [4.84, 3.64, 42.05], [8.17, 5.32, 41.19], [6.66, 3.17, 40.89], [5.89, 5.15, 40.09], [4.47, 3.13, 39.66], [8.06, 5.17, 38.9], [6.74, 3.29, 38.59], [6.26, 5.66, 37.68], [4.93, 3.78, 37.37], [8.51, 5.82, 36.62], [7.1, 3.79, 36.15], [6.35, 5.82, 35.37], [4.85, 3.63, 35.07], [8.18, 5.3, 34.22], [6.68, 3.16, 33.86], [5.91, 5.19, 33.09], [4.54, 3.09, 32.59], [8.03, 5.23, 31.96], [6.82, 3.43, 31.57], [3.5, 1.73, 44.54], [2.03, 11.92, 44.36], [5.68, 1.77, 43.58], [4.14, 11.85, 43.23], [3.48, 1.7, 42.33], [1.9, 11.72, 42.05], [5.34, 1.28, 41.19], [3.72, 11.25, 40.89], [3.06, 1.11, 40.09], [1.53, 11.21, 39.66], [5.23, 1.13, 38.9], [3.8, 11.37, 38.59], [3.42, 1.62, 37.68], [1.99, 11.86, 37.37], [5.68, 1.77, 36.61], [4.16, 11.86, 36.13], [3.54, 1.76, 35.38], [1.9, 11.7, 35.05], [5.37, 1.23, 34.18], [3.75, 11.22, 33.81], [3.08, 1.13, 33.15], [1.54, 11.2, 32.64], [5.15, 1.04, 31.98], [3.74, 11.48, 31.49], [0.61, 3.75, 44.54], [7.86, 1.82, 44.36], [2.79, 3.79, 43.58], [1.36, 1.75, 43.23], [0.59, 3.72, 42.33], [7.73, 1.62, 42.05], [2.45, 3.3, 41.19], [0.94, 1.15, 40.89], [0.17, 3.13, 40.09], [7.36, 1.11, 39.66], [2.34, 3.15, 38.9], [1.02, 1.27, 38.59], [0.53, 3.64, 37.68], [7.82, 1.76, 37.37], [2.79, 3.8, 36.62], [1.39, 1.76, 36.15], [0.62, 3.75, 35.39], [7.74, 1.61, 35.06], [2.46, 3.33, 34.22], [0.91, 1.11, 33.83], [0.21, 3.16, 33.08], [7.41, 1.15, 32.47], [2.33, 3.11, 32.03], [1.2, 1.3, 31.52], [6.28, 11.83, 44.54], [4.92, 9.9, 44.36], [8.46, 11.87, 43.58], [7.03, 9.83, 43.23], [6.26, 11.8, 42.33], [4.78, 9.7, 42.05], [8.12, 11.38, 41.19], [6.6, 9.23, 40.89], [5.84, 11.21, 40.09], [4.42, 9.19, 39.66], [8.01, 11.24, 38.9], [6.69, 9.35, 38.59], [6.2, 11.72, 37.68], [4.88, 9.84, 37.37], [8.46, 11.87, 36.59], [7.02, 9.86, 36.16], [6.3, 11.84, 35.38], [4.74, 9.66, 35.08], [8.05, 11.35, 34.12], [6.59, 9.29, 33.89], [5.95, 11.2, 32.76], [4.43, 9.17, 32.56], [8.08, 11.26, 31.8], [0.63, 9.63, 30.56]], "largest_force_eV_per_A": 0.067}, "notes_on_the_results": {"warnings": ["The joined cell has rearranged, moving an atom of As in As₂Se₃ by 2.8 Å and an atom of Co in Co₂Si by 2.8 Å, and another search could end elsewhere.", "The crystals have begun to react or mix, and the values include that. These atoms have lost at least half of their shortest bonds to their own crystal, and are bonded to the other: 5 Se of As₂Se₃ (from As to Co) and 2 As of As₂Se₃ (from Se to Co).", "Co₂Si relaxed to a volume 6% under that of the measured structure from which it started."]}, "run_times": ["structure search with the learned potential PET-MAD and D3 (244 atoms): 1,042 s on 16 vCPUs (AMD EPYC).", "r²SCAN+rVV10 potentials and edges of a bulk crystal in our DFT code (20 atoms): 7 s on 16 vCPUs (AMD EPYC).", "HSE06 band edges of a bulk crystal in our DFT code (20 atoms): 35 s on 16 vCPUs (AMD EPYC).", "r²SCAN+rVV10 relaxation of a slab in our DFT code, 3 runs (100 to 244 atoms): 163 to 1,081 s each on 16 vCPUs (AMD EPYC, Intel Xeon).", "r²SCAN+rVV10 single point of a slab in our DFT code (244 atoms): 732 s on 60 vCPUs (Intel Xeon).", "r²SCAN+rVV10 single point of a slab in our DFT code, 2 runs (100 to 144 atoms): 189 to 247 s each on 16 vCPUs (Intel Xeon)."]}